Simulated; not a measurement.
{"formula": "RbFeMo2O8", "space_group": "P-3m1", "property": "relaxed structure and ground state", "method": {"name": "optB86b-vdW", "program": "VASP 6.6.1", "in_general": "The crystal is relaxed with density functional theory in VASP, a plane-wave PAW code, using optB86b-vdW, a nonlocal van der Waals functional, with spin. DFT starts from a learned potential's guess (PET-MAD or PET-OMat) where that lies near the starting structure, and from the starting structure too where the guess goes far. A few collinear magnetic orders are tried wherever a moment survives, and the relaxation keeps the starting symmetry unless such an order lowers it. All this is at 0 K, for perfectly ordered crystals, without zero-point energy, spin–orbit coupling or a Hubbard U. VASP gives the energies, forces and stresses, and our own optimiser moves the atoms and the cell, with the stress corrected for the finite cutoff.", "caveats": ["This functional's exchange is a GGA's, which makes a magnetic insulator's gap far too narrow, or closes it. In our test rev-vdW-DF2 gave NiCl₂ 1.0 eV, where HSE06 gave 4.2."]}, "notes": ["This functional's exchange is a GGA's, which makes a magnetic insulator's gap far too narrow, or closes it. In our test rev-vdW-DF2 gave NiCl₂ 1.0 eV, where HSE06 gave 4.2."], "caution": "Some of these results are doubtful; see the notes after them.", "structure": {"cell": {"a": 5.717, "c": 7.354}, "sites": [["Rb", "1a", 0, 0, 0], ["Fe", "1b", 0, 0, 0.5], ["Mo", "2d", "1/3", "2/3", 0.2629], ["O", "2d", "1/3", "2/3", 0.0268], ["O", "6i", 0.1617, 0.8383, 0.3391]], "relaxed_in": "optB86b-vdW", "starting_structure": "a calculated one from the Materials Project", "before_relaxation": {"space_group": "P-3m1", "cell": {"a": 5.788, "c": 7.877}, "sites": [["Rb", "1a", 0, 0, 0], ["Fe", "1b", 0, 0, 0.5], ["Mo", "2d", "1/3", "2/3", 0.2791], ["O", "2d", "1/3", "2/3", 0.0568], ["O", "6i", 0.1614, 0.8386, 0.3486]]}}, "values": {"volume_Å3_per_atom": 17.34, "density_g_per_cm3": 3.68, "band_gap_eV": 1.1, "least_direct_gap_eV": 1.14, "magnetic_order": "antiferromagnetic", "net_spin_moment_μB_per_formula_unit": 0.0, "largest_atomic_spin_moment_μB": 3.77}, "notes_on_the_results": {"notes": ["Relaxed RbFeMo₂O₈: space group P-3m1, 12 atoms in the primitive cell, 17.34 Å³ per atom, 3.68 g/cm³", "Neighbours: Rb has 12 O (6 at 2.96 and 6 at 3.31 Å). Fe has 6 O at 1.99 Å [FeO₆ octahedron]. Mo has 4 O (1 at 1.74 and 3 at 1.79 Å) [MoO₄ tetrahedron]. O1 has 1 Mo at 1.74 Å and 3 Rb at 3.31 Å. O2 has 1 Mo at 1.79 Å, 1 Fe at 1.99 Å (Mo–O–Fe 162°) and 1 Rb at 2.96 Å. The shortest Rb–Fe distance is 3.68 Å, Fe–Mo 3.73 Å and Rb–Mo 3.82 Å.", "Elemental Fe couldn't be calculated in optB86b-vdW, so there is no formation energy.", "Magnetism: antiferromagnetic, with no net moment. Spins are opposed in 2/3 of the Fe–Fe pairs at 5.72 Å and in none at 7.35 Å. The spins form alternating (100) layers, 5.0 Å apart. The moments within atomic spheres, whose radii are about 0.4 of each atom's shortest bond and so grow with it, are Fe ±3.77, O2 ±0.08 μB.", "This is the lowest state found from five collinear starts. On the structure relaxed from parallel spins, rougher runs with fewer k-points give the states these energies in meV per Fe, by the share of Fe–Fe pairs that are opposed: this order (2/3 at 5.72 Å and none at 7.35 Å), −15.7; 2/3 at 5.72 Å and all at 7.35 Å, −9.5; none at 5.72 Å and all at 7.35 Å, −0.5; parallel, 0. With the full k-points, and relaxed only where that promised a gain, this state lies 14.3 meV per Fe below parallel spins. Relaxing this order promised next to no gain, so its structure is the one to which the parallel start relaxed. The list leaves out the state without moments, which lies at +1100.", "By our own fit to the orders' energies, the Fe–Fe pairs at 5.72 Å favour opposed spins, yet this order has 1/3 of them parallel. So a non-collinear order, which this search leaves out, is likely to be lower.", "Band gap (optB86b-vdW): 1.10 eV, indirect. The least direct gap is 1.14 eV. That is in the zone of the magnetic cell, which is twice as large as the crystal's primitive cell and folds its bands."]}, "run_times": {"this_calculation": ["VASP, optB86b-vdW single point, 7 runs (12 atoms): from 31 s (48 k-points, light settings) to 2.8 min (108 k-points, spin-polarised) on 16 vCPUs, summing to 11 min.", "VASP, optB86b-vdW single point, 4 runs (24 atoms, spin-polarised): from 3.9 min (24 k-points, light settings) to 7.5 min (32 k-points, light settings) on 32 vCPUs (AMD EPYC), summing to 26 min.", "The learned potential PET-OMat, finite-difference Hessian to precondition DFT's relaxation, 3 runs (12 atoms): 8 to 10 s each on 4 vCPUs (Intel Xeon), summing to 26 s.", "VASP, optB86b-vdW relaxation, 3 runs (12 atoms): from 4.5 min (108 k-points, 3 steps) to 7.5 min (48 k-points, spin-polarised, 6 steps) on 16 vCPUs (AMD EPYC), summing to 17 min.", "VASP, optB86b-vdW single point with band energies (24 atoms, 72 k-points, bands at 104 k-points, spin-polarised): 38 min on 32 vCPUs (Intel Xeon).", "Together these used 42 vCPU-hours."]}}